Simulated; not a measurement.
{"fragment": "cyclo[CCHCHCHCH]", "formula": "C5H4", "face": "Ni₂Al₃(10-11)", "about": "Part of a network of reactions for the thermal atomic layer deposition of Ni2Al3 on itself. The slab was cut from the crystal at rev-vdW-DF2's lattice (a = 4.023, c = 4.895 Å), and is 8.5 Å thick, with its lowest 56% of atoms held and Al outermost. In rev-vdW-DF2 it had the lowest surface energy of 27 endings of 9 low-index faces that aren't polar, each in its smallest cell, at chemical potentials midway between those of the film's equilibria with its two neighbouring solids. In rev-vdW-DF2's tests of this slab with Cl, CO and an adatom, a finer k-mesh than the energies' moved an energy of adsorption by up to 0.01 eV (0.9%), a wider cell (where the site was the same) by 0.01 eV (0.9%), and more held layers by 0.04 eV (2.9%), where the percentages are of those energies' mean size.", "method": "Plane-wave PAW DFT. rev-vdW-DF2 made the structures and vibrations, from starts that learned potentials proposed, and r²SCAN+rVV10, optB88-vdW and RPBE are single points on those structures. optB88-vdW is close kin to rev-vdW-DF2, so their agreement shows little, and RPBE has no dispersion, so it binds large fragments too weakly. A star marks what is adsorbed. Each fragment is alone in its cell on a clean face, where a film that grows is crowded and rough. Energies are electronic, with no zero-point energy unless they say so. The slab is Al60Ni30, with its lowest 50 atoms held, in a cell of 1.21 nm² by 25 Å, with a dipole correction. Its k-mesh is 2×2 shifted for structures and 3×3 for energies, which are extrapolated from a Gaussian smearing of 0.2 eV. Each energy had a search for lower electronic states. rev-vdW-DF2's also tested for a magnet, and the other methods have spin only where it found one. Free molecules and solids were relaxed in rev-vdW-DF2 too, in cells and meshes of their own, and each method has one cutoff for them and the slab. Atoms count as bonded within 1.22 times the sum of their covalent radii plus 0.1 Å, and hollows of different stacking aren't told apart. Wavenumbers are with the slab held still, so by the reduced mass the stretch of a bond to one of its atoms is too low, by up to about half where that atom is much the lighter.", "search": "The learned potential PET-MAD relaxed 112 starts, which were made by docking it at random sites. It then tried 96 changes to the lowest. Another learned potential relaxed 144 more starts. DFT relaxed 6 of the proposed structures.", "known_errors": ["Against 9 binding energies of H, O and small molecules on Ru, Rh and Ir, derived from measurements, the mean absolute error was 0.33 eV (29% of the mean size) in rev-vdW-DF2, 0.49 (43%) in r²SCAN+rVV10, 0.33 (29%) in optB88-vdW and 0.29 (25%) in RPBE. In rev-vdW-DF2, all of them were too strong. RPBE's error is mostly that of NH₃ and two alkanes, which it binds too weakly or not at all. In rev-vdW-DF2, 7 differences between them of over 0.2 eV (0.61 on average) were 25% off, and 100% had the right sign. So rev-vdW-DF2 missed our pass mark (0.2 eV and 25%, with differences under 50% off and 85% right in sign). Trends between faces are barely tested. No measured case had a halogen, a precursor or a large ligand, or was on Mo or a compound.", "A random 75 early fragments were searched again, about three times as hard and from another seed. In rev-vdW-DF2 that found a state over 0.1 eV lower (3% of a mean formation energy) in 6 of them, by at most 0.8 eV. The larger ones among them had had about 50 to 65 starts on PET-MAD, where later ones have 112."], "first_starts_that_became_something_else_on_PET-MAD": {"cyclo[CCHCCHCH]* + H*": 3}, "formation_energy_eV": {"reaction": "5 CH4(g) → cyclo[CCHCHCHCH]* + 8 H2(g)", "rev-vdW-DF2": 4.78, "r²SCAN+rVV10": 5.51, "optB88-vdW": 4.68, "RPBE": 6.07, "range": "1.39 eV, 26% of their mean size (0.83 eV without RPBE)", "signs": "agree"}, "in_rev-vdW-DF2": {"bonded": "C to 1 Al (×3)", "bonds_to_the_slab_Å": {"C1–Al(s)": [1.99], "C2–Al(s)": [2.25], "C8–Al(s)": [2.25]}, "own_bonds_Å": {"C1–C2": 1.44, "C2–H3": 1.1, "C2–C4": 1.45, "C4–H5": 1.09, "C4–C6": 1.38, "C6–H7": 1.09, "C1–C8": 1.44, "C6–C8": 1.45, "C8–H9": 1.1}, "bader_charge_e": -1.48, "bader_charges_e": {"C1": -0.63, "C2": -0.41, "H3": 0.03, "C4": -0.07, "H5": 0.03, "C6": -0.07, "H7": 0.03, "C8": -0.41, "H9": 0.03}, "work_function_eV": {"clean": 3.87, "with_it": 3.89}, "largest_move_of_a_slab_atom_Å": 0.31, "poses_and_their_eV_above_it_on_the_structures_mesh": [["C to 1 Al (×3)", 0.0], ["C to 1 Al (×3)", 0.19], ["C to 1 Al (×2)", 0.29], ["C to 2 Al; C to 1 Al (×2)", 0.34], ["C to 2 Al; C to 1 Al (×3)", 0.46], ["C to 2 Al; C to 1 Al (×3)", 0.56]], "structure_Å": "C1 0.00 0.00 1.82; C2 -1.38 -0.07 2.22; H3 -2.00 0.82 2.37; C4 -1.60 -1.33 2.90; H5 -2.54 -1.66 3.35; C6 -0.42 -2.04 2.90; H7 -0.25 -3.02 3.35; C8 0.59 -1.25 2.22; H9 1.67 -1.37 2.37; Al(s) 0.54 0.91 0.13; Al(s) -2.27 -0.12 0.16; Al(s) 0.97 -2.05 0.16"}, "run_times": ["a search for a fragment's poses with the learned potential PET-MAD (99 atoms): 919 s on 16 vCPUs (Intel Xeon).", "relaxations with a learned potential, and not DFT (99 atoms): 17 s on one shared H100.", "rev-vdW-DF2 relaxation of a slab, 7 runs (90 to 99 atoms): 31 to 250 s each on 16 vCPUs (AMD EPYC, Intel Xeon).", "rev-vdW-DF2 single point on a slab, with a search for lower electronic states, 3 runs (90 to 99 atoms): 43 to 650 s each on 16 vCPUs (Intel Xeon).", "r²SCAN+rVV10 single point on a slab, with a search for lower electronic states, 2 runs (90 to 99 atoms): 135 to 146 s each on 16 vCPUs (AMD EPYC).", "optB88-vdW single point on a slab, with a search for lower electronic states, 2 runs (90 to 99 atoms): 32 to 76 s each on 16 vCPUs (AMD EPYC, Intel Xeon).", "RPBE single point on a slab, with a search for lower electronic states, 2 runs (90 to 99 atoms): 42 to 84 s each on 16 vCPUs (AMD EPYC, Intel Xeon).", "rev-vdW-DF2 force constants of an adsorbate by finite differences in the DFT code, 2 runs (99 atoms): 462 to 637 s each on 16 vCPUs (AMD EPYC, Intel Xeon)."]}